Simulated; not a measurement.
{"formula": "CsRb4Zn3F12", "space_group": "Im-3m", "property": "magnetic ground state among collinear orders", "method": {"name": "r²SCAN", "program": "dft", "known_error": "On oxides and halides that come out as metals without a U in our tests, it told rightly whether a magnet has a net moment or is an antiferromagnet in 25 of 44, and gave moments to 32 of 38 that have no magnetic order. Its competing phases and elements may have used any of our builds. Put on one zero, their energies agreed within 0.13 meV per atom in nine of ten, but about one magnetic run in fifty ended in another state."}, "notes": ["The moments are spins alone, and a site's is that within a sphere whose radius is about 0.4 of its atom's shortest bond.", "A label such as F1 counts that element's sites, in the structure's order.", "Without a U, r²SCAN can turn an insulating oxide or halide with moments into a metal.", "r²SCAN can give a metal moments that are too large, or that the real one lacks, and can choose the wrong order."], "caution": "Some of these results are doubtful; see the notes after them.", "structure": {"cell": {"a": 8.78}, "sites": [["Cs", "2a", 0, 0, 0], ["Rb", "8c", 0.25, 0.25, 0.25], ["Zn", "6b", 0, 0.5, 0.5], ["F", "12d", 0.25, 0, 0.5], ["F", "12e", 0.2936, 0, 0]], "relaxed_in": "r²SCAN", "starting_structure": "a calculated one from the Alexandria database"}, "values": {"magnetic_order": "ferromagnetic", "kind_of_order_is_decided_in_this_method": false, "net_moment_μB_per_formula_unit": 1.0, "magnetisation_T": 0.034, "site_moments_μB": {"Cs": 0.04, "Zn": 0.11, "F1": 0.05, "F2": 0.06}, "spin_polarisation_at_fermi_level_percent": -86, "whole_band_gap_of_the_insulating_spin_eV": 5.7, "list_of_orders": [{"order": "parallel spins", "energy_meV_per_magnetic_atom": 0}, {"order": "no moments", "energy_meV_per_magnetic_atom": 17.2}]}, "ground_state": {"method": "r²SCAN", "program": "dft", "energy_above_hull_meV_per_atom": 80}, "notes_on_the_results": {"notes": ["A rougher run with slight opposed spins ended close enough in energy to parallel spins that those may not be the lowest, so the kind of order isn't decided.", "By their coarse meshes of k-points, the list's energies can be several meV off.", "The polarisation is averaged over about 0.1 eV, and is negative since it favours the minority spin.", "The pairs that F bridges at over 140° are Zn–F–Zn at 4.39 Å (180°).", "This is the lowest state found from five collinear starts. The list's distances and energies, per Zn, are from rougher runs with fewer k-points, on the structure relaxed from parallel spins. With the full k-points, and relaxed only where that promised a gain, the best other state lies 15.9 meV per Zn higher. One rougher run, whose opposed spins are slight within the atomic spheres, ended 5.9 meV per Zn above parallel spins, and isn't counted among the other states. So parallel spins may lead by less or not at all.", "The ground state's Fermi level lies about 0.3 eV below a gap of about 5.3 eV, with 1 hole between them for every 20 atoms. A functional without exact exchange, or a high symmetry, can spread out a carrier that the real crystal traps. It is a half-metal, with its gap in the majority spin. The polarisation's average reaches an edge of that gap, so the polarisation isn't a half-metal's 100% in the other spin, and the crystal may only be near one."]}}